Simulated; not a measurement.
{"formula": "BaScSe2", "space_group": "R-3m", "property": "plasma frequency and Fermi velocity", "method": {"name": "r²SCAN+rVV10", "program": "The DFT code and BoltzTraP2 26.3.1", "known_error": "In our tests on 28 metals, its plasma frequencies missed the measured ones by 13% in the median and were mostly too high, most of all in the magnets Fe and FeSn, at 1.7 and 2.6 times the measured."}, "notes": ["BoltzTraP2 interpolated the bands from 213 irreducible k-points. The sums over the Fermi surface are at 300 K, without spin–orbit coupling. The plasma frequency is Drude's, unscreened. All electrons are taken to have one mean free path λ, which isn't calculated. Correlations that make electrons heavier are left out."], "values": {"plasma_frequency_eV": 3.79, "rms_fermi_velocity_1e5_m_per_s": 5.35, "resistivity_times_mean_free_path_1e-16_ohm_m2": 19.2, "lowest_plasma_frequency_eV": 3.63, "highest_plasma_frequency_eV": 3.86, "resistivity_times_mean_free_path_along_best_axis_1e-16_ohm_m2": 18.6, "resistivity_times_mean_free_path_along_worst_axis_1e-16_ohm_m2": 20.8}, "structure": {"cell": {"a": 4.111, "c": 21.661}, "sites": [["Ba", "3a", 0, 0, 0], ["Sc", "3b", 0, 0, 0.5], ["Se", "6c", 0, 0, 0.2337]], "relaxed_in": "r²SCAN+rVV10", "starting_structure": "a calculated one from the Alexandria database"}, "ground_state": {"method": "r²SCAN+rVV10", "program": "dft", "energy_above_hull_meV_per_atom": 83, "magnetic_order": "none"}, "notes_on_the_results": {"notes": ["The plasma frequency is 3.86 eV in the ab plane and 3.63 along c, with a root mean square of 3.79. On their own k-mesh, these sums have 0.51 states per eV and atom at the Fermi level.", "The resistivity times λ is 18.6 × 10⁻¹⁶ Ω m² in the ab plane and 20.8 along c, with a harmonic mean of 19.2."]}, "run_times": {"this_property": ["r²SCAN+rVV10 single point with band energies, 2 runs (4 atoms, 500 k-points): 19 s (bands at 98 k-points) and 20 s (bands at 213 k-points) on 4 vCPUs (Intel Xeon).", "r²SCAN+rVV10 single point with band energies (4 atoms, 500 k-points, bands at 320 k-points): 8 s on 16 vCPUs (Intel Xeon).", "BoltzTraP2, band interpolation and Boltzmann transport, 2 runs (4 atoms, 3 bands): 3 s (213 irreducible k-points) and 4 s (98 irreducible k-points) on 4 vCPUs (AMD EPYC).", "Together these used 5.2 vCPU-minutes."]}}